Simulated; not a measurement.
{"formula": "C5H6BiCl4N", "space_group": "Cc", "property": "piezoelectric response", "method": {"name": "r²SCAN+rVV10, from the Berry phases and stresses of strained cells, the Born charges and the vibrations at Γ, at 0 K, with the response to a field in r²SCAN", "program": "dft", "known_error": "In our tests of r²SCAN on three crystals like wurtzite, d₃₃ was 2 to 20% from the measured one, and a soft crystal's coefficients, or those whose electrons' and atoms' parts largely cancel, can be much further off."}, "notes": ["The H nuclei's zero-point motion is left out, and can change the response greatly where a hydrogen bond is short or a group of atoms turns easily.", "The coefficients are the independent ones of one domain, in Voigt's notation, with x along a and y in the plane of a and b. e is for a held strain, and d for a free crystal. Both change sign in the inverted crystal.", "The values leave out spin–orbit coupling.", "The remaining notes are on the crystal's structure and ground state.", "Without spin–orbit coupling, the gap in r²SCAN+rVV10 of a compound of Pb, Bi or Po can be far wider than the real one, as it is in PbTe and Bi₂Te₃.", "With spin–orbit coupling a gap in r²SCAN+rVV10 is usually too narrow, so it needn't be nearer the real one than the gap without."], "caution": "Some of these results are doubtful; see the notes after them.", "structure": {"cell": {"a": 12.552, "b": 13.019, "c": 7.13, "beta": 118.15}, "sites": [["N", "4a", 0.0233, 0.1662, 0.0009], ["H", "4a", 0.0621, 0.2361, 0.0076], ["H", "4a", 0.0899, 0.0829, 0.5381], ["H", "4a", 0.1804, 0.0916, 0.0551], ["H", "4a", 0.2607, 0.4292, 0.4264], ["H", "4a", 0.3659, 0.2615, 0.4535], ["H", "4a", 0.3746, 0.4076, 0.9662], ["Bi", "4a", 0.4702, 0.0855, 0.9917], ["C", "4a", 0.037, 0.014, 0.5175], ["C", "4a", 0.0888, 0.0807, 0.028], ["C", "4a", 0.353, 0.4283, 0.454], ["C", "4a", 0.4086, 0.3353, 0.4674], ["C", "4a", 0.4174, 0.4814, 0.9776], ["Cl", "4a", 0.1033, 0.4098, 0.9301], ["Cl", "4a", 0.1093, 0.2832, 0.4515], ["Cl", "4a", 0.3275, 0.0729, 0.56], ["Cl", "4a", 0.3263, 0.2183, 0.009]], "relaxed_in": "r²SCAN+rVV10", "starting_structure": "a measured one from the Crystallography Open Database"}, "values": {"largest_longitudinal_e_C_per_m2": null, "largest_longitudinal_d_pC_per_N": null, "largest_shear_d_pC_per_N": null, "size_of_hydrostatic_d_pC_per_N": null, "largest_longitudinal_g_mV_m_per_N": null, "largest_thickness_coupling_k2_percent": null, "largest_shear_thickness_coupling_k2_percent": null, "largest_clamped_film_e31f_C_per_m2": null, "largest_harvesting_figure_GPa": null, "e_C_per_m2": null, "d_pC_per_N": null}, "ground_state": {"method": "r²SCAN+rVV10", "program": "dft", "energy_above_hull_meV_per_atom": 131, "magnetic_order": "none"}, "notes_on_the_results": {"notes": ["The numbers that follow are only as calculated, and are too unsure to count as results. A small error in the forces would change the coefficients e by more than a quarter, mostly through the vibration at 46 cm⁻¹. That vibration's kinetic energy is 47% C, 17% N, 16% Cl and 11% H.", "Piezoelectric stress coefficients, with x along a and y in the plane of a and b: e₁₁ = −0.03, e₁₂ = −0.03, e₁₃ = 0.01, e₁₅ = −0.02, e₂₄ = 0.04, e₂₆ = −0.02, e₃₁ = −0.08, e₃₂ = 0.11, e₃₃ = −0.09 and e₃₅ = 0.03 C/m².", "Elastic constants, with the atoms free and no field: C₁₁ = 24.1, C₁₂ = 14.5, C₁₃ = 5.0, C₂₂ = 38.2, C₂₃ = 8.8, C₃₃ = 20.2, C₄₄ = 0.8, C₅₅ = 3.3, C₆₆ = 4.4, C₁₅ = 2.5, C₂₅ = −1.6, C₃₅ = −1.6 and C₄₆ = 0.3 GPa.", "The longitudinal e is largest in size along (x, y, z) = (−0.40, 0.00, 0.92), at −0.11 C/m². Of that, −0.01 comes from the electrons with the atoms held, and −0.10 from the atoms' shifts, to which the vibration at 109 cm⁻¹ (72% Cl, 13% Bi and 12% C, by kinetic energy) gives −0.05.", "The coupling k² of a plate's longitudinal thickness vibration is too unsure to count as a result, since a strain or a vibration is so soft that a small error in its stiffness would change it by more than a quarter. A shear thickness vibration's k² is too unsure to count as a result, since a small error in the forces would change it by more than a quarter.", "In a film that its substrate holds in the plane, the transverse coefficient e₃₁,f, which is the charge on its faces for a stretch in the plane, is up to 0.20 C/m² in size, with the film's normal along (x, y, z) = (−0.37, 0.00, 0.93). With that normal, e₃₁,f is +0.20 C/m² for a stretch along (x, y, z) = (0.00, 1.00, 0.00), against +0.01 for one across that. Of the +0.20, +0.03 comes from the electrons with the atoms held, and +0.17 from the atoms' shifts. The harvesting figure e₃₁,f²/ε is up to 0.51 GPa, with the normal along (x, y, z) = (−0.35, 0.00, 0.94), where the film's relative permittivity is 9.0.", "The strain coefficients d are too unsure to count one by one, since together they would change by more than a quarter with C₁₁, C₂₂, … C₆₆ each 1 GPa stiffer and the vibrations stiffer by their likely error. Most of that change comes from the elastic constants. So stiffened, the largest longitudinal d would be 6.8 pC/N, a plate's largest voltage coefficient g would be 107 mV m/N and the largest shear coefficient would be 14.1 pC/N. The hydrostatic coefficient is too unsure to count as a result, since a small error in the forces would change it by more than a quarter.", "Without the outer atoms of its molecular groups or complex anions, the crystal is within 0.2 Å of having an inversion centre. So the effect rests on the orientation that those have here.", "Those oversensitive figures came out as follows: the longitudinal k² 0.7%, the shear k² 3.2%, the largest longitudinal d 20.6 pC/N, a plate's largest g 322.8 mV m/N, the largest shear coefficient 48.5 pC/N and the hydrostatic coefficient 5.6 pC/N.", "The stiffness against its softest strain is too small, or too uncertain, to tell whether the structure is mechanically stable."]}, "run_times": {"this_property": ["r²SCAN+rVV10 finite-difference Γ-point phonons with their ground state (34 atoms, 18 k-points): 19 min on 16 vCPUs (AMD EPYC).", "r²SCAN DFPT permittivity and Born charges with their ground state (34 atoms, 18 k-points, further k-points of its own for the field's response): 26 s on 16 vCPUs (AMD EPYC).", "r²SCAN+rVV10 single point with Berry-phase polarisation, 9 runs (34 atoms, 36 k-points): 7 to 29 s each on 16 vCPUs, summing to 1.9 min.", "Together these used 5.6 vCPU-hours."]}}